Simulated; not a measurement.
{"formula": "SiC", "crystal": "4H-SiC", "space_group": "P6_3mc", "property": "how much a point defect lowers the lattice thermal conductivity", "of": {"defect": "Ti on C's site", "site": "2b (0.3333, 0.6667, 0.4381)", "charge": 2, "unpaired_electrons": 0, "guest's_distance_from_that_site_in_r²SCAN_Å": 1.55, "masses_amu": {"Ti": 47.9, "C": 12.0}, "1e20_per_cm3_as_percent_of_the_atoms": 0.1}, "series": ["Defects on C's site in 4H-SiC, at a charge of +2, as scatterers of heat", "Ti on C's site in 4H-SiC, at each charge, as a scatterer of heat", "Ti on C's site in different crystals, at a charge of +2, as a scatterer of heat"], "method": {"programs": "VASP 6.6.1 for the forces, phono3py 4.13 for three-phonon scattering and the Boltzmann equation, FourPhonon 1.3 for four-phonon scattering, and our own scripts for the sum over the three lowest branches, isotope scattering (by Tamura's formula), relaxations, force constants and T-matrix", "steps": ["The defect's spin and starting structure were taken from a separate search of ours in VASP, among several structures. By that search's energies in r²SCAN, set against HSE06's band edges, this is its stable charge for Fermi levels from 0.27 to 1.64 eV above the valence-band top, in a gap of 3.14 eV.", "It was relaxed in r²SCAN in supercells of 72 and 256 sites, and from r²SCAN's structure in HSE06 and in PBEsol in 72, each at that method's own lattice constants, in a uniform background charge. Since one k-point can distort a defect in the small supercell, r²SCAN relaxed it there with 3 symmetric ones, and the force that one alone then leaves was taken out of the other two methods' relaxations. Its distances and stretching constants are given for the large supercell in r²SCAN, and for the small one in the other two.", "In each of those, force constants were calculated for the guest and its first neighbours, and for any far-moved or spin-bearing atoms and their neighbours, by moves of ±0.02 Å, with symmetry used for equivalent atoms. In r²SCAN's small supercell that was done for the nearest 21 atoms, out to about the second neighbours, and every method takes the outer ones' part from there. HSE06 and PBEsol take the change from the small supercell to the large one from r²SCAN. Further out, to about 8 Å, the change in the force constants comes from the defect's strain and the pure crystal's third-order constants.", "Each phonon's rate of scattering is the T-matrix's, which holds to all orders for one defect in an endless crystal (after Mingo and others, 2010). It's averaged over the defect's orientations, multiplied by the concentration, and added to the phonon's other rates. A rate that is given for a frequency is a weighted mean over the phonons within about 12% of it, each scaled to it as the fourth power (or within about 20% and as the square, for the pure crystal's). So near a sharp resonance it can be far from the rate at that very frequency. Mass and bonds interfere, so their separate parts don't add up to the whole. A resonance here is a frequency at which one scattering channel's phase shift rises through an odd multiple of π/2, where that channel scatters as strongly as it can. It may be sharp or very broad, and is counted only if the shift goes on by at least 0.1π before it falls back. The shifts are found with the crystal's spectrum smoothed over about 0.2% of its highest frequency, so a resonance that needs a sharper feature of that spectrum, such as a flat band's edge, isn't counted. In 200 tests on coarser grids of frequencies and wavevectors, 96% gave the same result within 3%. In the others the lowest resonance moved by up to 60%, or was found on only one grid.", "The pure crystal was relaxed in each method, at 0 K and with no thermal expansion. HSE06's was relaxed in r²SCAN with the hybrid's change in the forces and stress added, as found in a supercell of 72 atoms.", "Its harmonic force constants come from moving each atom by ±0.02 Å, in r²SCAN in a supercell of 256 atoms. HSE06's and PBEsol's are those, plus the method's own difference from r²SCAN in 72 atoms. Each supercell has one k-point, away from Γ, and a cutoff of 420 eV. The dipoles' long-range part has VASP's Born charges in PBEsol, and the electronic permittivity in r²SCAN from our DFT code. It's multiplied by 1.02 in HSE06 and 0.92 in PBEsol, as fitted to their distant force constants.", "Its third- and fourth-order constants were fitted to the forces in small, randomly shaken supercells, in r²SCAN and in PBEsol. HSE06 has no fit of its own. It takes r²SCAN's, with the third order multiplied by 1.03, the ratio of the two methods' cubic forces in one shaken supercell.", "The conductivity is the lattice's alone, with three-phonon, four-phonon and natural isotope scattering, and is a mean over directions unless one is named. Relaxation times were summed over a mesh of 3,703 wavevectors, except in the three lowest branches, which our own script summed over 6,000 distinct ones that crowd towards Γ. There the three- and four-phonon rates are interpolated, with the three-phonon ones near Γ calculated on meshes two and four times as fine. For longer waves than were calculated, both are taken to fall as the square of the frequency. What the full solution of the Boltzmann equation adds to the relaxation times' result was taken from a mesh of 1,125 wavevectors, and the tunnelling between branches was added."], "known_error": "This method missed our pass mark against measurements at 300 K. For 11 impurities that give few free carriers, r²SCAN's added thermal resistivity is typically off by a factor of 1.6, either way, where the mark was 1.5. The worst three are off by 2.5 to 3, and the conductivity itself typically by 22%. Of 21 pairs of their samples that differ clearly, 15 are in the right order. A twelfth impurity gave no result. It's much worse for dopants that give free carriers. For five in Si, 3C-SiC and GaN, the measured added resistivity is typically four times r²SCAN's, and can be far more, probably because the carriers' own scattering is left out. So these values aren't those of a crystal with that many free carriers. The change in the force constants is cut off beyond the nearest atoms, in every method alike. Against r²SCAN's own forces for a frozen sound wave, on ten dopants, that put the bonds' part of the scattering off by about 10% in the middle of the acoustic band, and by a typical factor of 1.5 (2.7 at worst) at the lowest frequencies tested, either way. Against published calculations of 12 defects, r²SCAN's added resistivity is within 40% for nine. For three shallow dopants it's about two to four times smaller than theirs, which we haven't explained."}, "results": {"r²SCAN": {"mean_conductivity_at_300_K_without_free_carriers_W_per_m_K": {"pure": 412, "1e17 per cm³": 410, "1e18 per cm³": 392, "1e19 per cm³": 297, "1e20 per cm³": 146, "1e21 per cm³": 52.8}, "defects_per_cm3_that_lower_it_by": {"a tenth": 2.3e+18, "half": 3.8e+19}, "with_1e20_defects_per_cm3": {"fall_at_300_K_percent": 65, "added_thermal_resistivity_at_300_K_m_K_per_kW": 4.4, "conductivity_at_300_K_with_part_of_the_scattering_W_per_m_K": {"the change of mass alone": 251, "the change of the bonds alone": 163}, "other_conductivities_W_per_m_K": {"across c, at 300 K": {"pure": 438, "with_defects": 147}, "along c, at 300 K": {"pure": 360, "with_defects": 142}, "at 200 K": {"pure": 898, "with_defects": 245}, "at 400 K": {"pure": 260, "with_defects": 107}, "at 600 K": {"pure": 150, "with_defects": 75.1}, "with boundaries that limit free paths to 20 nm, at 300 K": {"pure": 32.1, "with_defects": 20.5}, "with boundaries that limit free paths to 100 nm, at 300 K": {"pure": 93.8, "with_defects": 37.9}, "with boundaries that limit free paths to 1000 nm, at 300 K": {"pure": 233, "with_defects": 65.5}}, "below_which_half_of_the_heat_is_carried_by_relaxation_times_at_300_K": {"frequency_THz": {"pure": 5.1}, "free_path_nm": {"pure": 700}}, "mean_scattering_rates_of_phonons_at_300_K_per_ns": {"2 THz": {"by_the_defects": 0.59, "by_their_mass_alone": 0.12, "by_their_bonds_alone": 0.43, "in_the_pure_crystal": 1.9}, "3 THz": {"by_the_defects": 4.1, "by_their_mass_alone": 0.72, "by_their_bonds_alone": 2.7, "in_the_pure_crystal": 6.6}, "4 THz": {"by_the_defects": 28, "by_their_mass_alone": 2.8, "by_their_bonds_alone": 12, "in_the_pure_crystal": 6.6}, "6 THz": {"by_the_defects": 120, "by_their_mass_alone": 28, "by_their_bonds_alone": 160, "in_the_pure_crystal": 22}, "8 THz": {"by_the_defects": 250, "by_their_mass_alone": 110, "by_their_bonds_alone": 200, "in_the_pure_crystal": 30}, "12 THz": {"by_the_defects": 200, "by_their_mass_alone": 40, "by_their_bonds_alone": 200, "in_the_pure_crystal": 100}}}, "lowest_resonance": {"frequency_THz": 5.0}, "the_guest's_neighbours": [{"to": "2 C", "distance_Å": 2.14, "stretching_constant_eV_per_Å2": 7.8}, {"to": "1 Si", "distance_Å": 2.23, "stretching_constant_eV_per_Å2": 16.2}, {"to": "2 Si", "distance_Å": 2.34, "stretching_constant_eV_per_Å2": 12.0}, {"to": "2 C", "distance_Å": 2.43, "stretching_constant_eV_per_Å2": 1.9}, {"to": "2 Si", "distance_Å": 2.44, "stretching_constant_eV_per_Å2": 7.6}, {"to": "1 Si", "distance_Å": 3.29, "stretching_constant_eV_per_Å2": -1.1}], "C's_neighbours_in_the_pure_crystal": [{"to": "3 Si", "distance_Å": 1.88, "stretching_constant_eV_per_Å2": 10.3}, {"to": "1 Si", "distance_Å": 1.89, "stretching_constant_eV_per_Å2": 9.6}], "principal_stiffnesses_against_moving_that_atom_alone_eV_per_Å2": {"Ti": [20.1, 28.0, 32.0], "C in the pure crystal": [25.0, 25.5, 25.5]}}, "HSE06": {"mean_conductivity_at_300_K_without_free_carriers_W_per_m_K": {"pure": 454, "1e17 per cm³": 451, "1e18 per cm³": 429, "1e19 per cm³": 319, "1e20 per cm³": 153, "1e21 per cm³": 55.5}, "defects_per_cm3_that_lower_it_by": {"a tenth": 2e+18, "half": 3.4e+19}, "with_1e20_defects_per_cm3": {"fall_at_300_K_percent": 66, "added_thermal_resistivity_at_300_K_m_K_per_kW": 4.3, "conductivity_at_300_K_with_part_of_the_scattering_W_per_m_K": {"the change of mass alone": 269, "the change of the bonds alone": 172}, "other_conductivities_W_per_m_K": {"across c, at 300 K": {"pure": 482, "with_defects": 155}, "along c, at 300 K": {"pure": 396, "with_defects": 150}, "at 200 K": {"pure": 973, "with_defects": 255}, "at 400 K": {"pure": 287, "with_defects": 114}, "at 600 K": {"pure": 165, "with_defects": 79.7}, "with boundaries that limit free paths to 20 nm, at 300 K": {"pure": 33.0, "with_defects": 21.0}, "with boundaries that limit free paths to 100 nm, at 300 K": {"pure": 98.2, "with_defects": 39.0}, "with boundaries that limit free paths to 1000 nm, at 300 K": {"pure": 251, "with_defects": 67.6}}, "below_which_half_of_the_heat_is_carried_by_relaxation_times_at_300_K": {"frequency_THz": {"pure": 5.1}, "free_path_nm": {"pure": 820}}, "mean_scattering_rates_of_phonons_at_300_K_per_ns": {"2 THz": {"by_the_defects": 0.57, "by_their_mass_alone": 0.12, "by_their_bonds_alone": 0.41, "in_the_pure_crystal": 1.8}, "3 THz": {"by_the_defects": 4.0, "by_their_mass_alone": 0.72, "by_their_bonds_alone": 2.6, "in_the_pure_crystal": 6.0}, "4 THz": {"by_the_defects": 28, "by_their_mass_alone": 2.8, "by_their_bonds_alone": 12, "in_the_pure_crystal": 5.9}, "6 THz": {"by_the_defects": 120, "by_their_mass_alone": 29, "by_their_bonds_alone": 150, "in_the_pure_crystal": 20}, "8 THz": {"by_the_defects": 240, "by_their_mass_alone": 100, "by_their_bonds_alone": 200, "in_the_pure_crystal": 30}, "12 THz": {"by_the_defects": 210, "by_their_mass_alone": 39, "by_their_bonds_alone": 200, "in_the_pure_crystal": 91}}}, "lowest_resonance": {"frequency_THz": 4.9}, "the_guest's_neighbours": [{"to": "2 C", "distance_Å": 2.13, "stretching_constant_eV_per_Å2": 7.9}, {"to": "1 Si", "distance_Å": 2.22, "stretching_constant_eV_per_Å2": 16.4}, {"to": "2 Si", "distance_Å": 2.32, "stretching_constant_eV_per_Å2": 12.4}, {"to": "2 C", "distance_Å": 2.41, "stretching_constant_eV_per_Å2": 2.2}, {"to": "2 Si", "distance_Å": 2.42, "stretching_constant_eV_per_Å2": 8.2}, {"to": "1 Si", "distance_Å": 3.28, "stretching_constant_eV_per_Å2": -1.1}], "C's_neighbours_in_the_pure_crystal": [{"to": "3 Si", "distance_Å": 1.88, "stretching_constant_eV_per_Å2": 10.8}, {"to": "1 Si", "distance_Å": 1.89, "stretching_constant_eV_per_Å2": 10.1}], "principal_stiffnesses_against_moving_that_atom_alone_eV_per_Å2": {"Ti": [20.9, 28.7, 32.6], "C in the pure crystal": [25.8, 26.3, 26.3]}}, "PBEsol": {"mean_conductivity_at_300_K_without_free_carriers_W_per_m_K": {"pure": 415, "1e17 per cm³": 412, "1e18 per cm³": 390, "1e19 per cm³": 287, "1e20 per cm³": 136, "1e21 per cm³": 49.0}, "defects_per_cm3_that_lower_it_by": {"a tenth": 1.9e+18, "half": 3.1e+19}, "with_1e20_defects_per_cm3": {"fall_at_300_K_percent": 67, "added_thermal_resistivity_at_300_K_m_K_per_kW": 5.0, "conductivity_at_300_K_with_part_of_the_scattering_W_per_m_K": {"the change of mass alone": 249, "the change of the bonds alone": 151}, "other_conductivities_W_per_m_K": {"across c, at 300 K": {"pure": 440, "with_defects": 137}, "along c, at 300 K": {"pure": 363, "with_defects": 134}, "at 200 K": {"pure": 888, "with_defects": 223}, "at 400 K": {"pure": 262, "with_defects": 101}, "at 600 K": {"pure": 151, "with_defects": 71.5}, "with boundaries that limit free paths to 20 nm, at 300 K": {"pure": 31.6, "with_defects": 20.1}, "with boundaries that limit free paths to 100 nm, at 300 K": {"pure": 92.0, "with_defects": 36.7}, "with boundaries that limit free paths to 1000 nm, at 300 K": {"pure": 230, "with_defects": 62.0}}, "below_which_half_of_the_heat_is_carried_by_relaxation_times_at_300_K": {"frequency_THz": {"pure": 4.9}, "free_path_nm": {"pure": 850}}, "mean_scattering_rates_of_phonons_at_300_K_per_ns": {"2 THz": {"by_the_defects": 0.75, "by_their_mass_alone": 0.14, "by_their_bonds_alone": 0.55, "in_the_pure_crystal": 2.2}, "3 THz": {"by_the_defects": 5.8, "by_their_mass_alone": 0.85, "by_their_bonds_alone": 3.7, "in_the_pure_crystal": 6.0}, "4 THz": {"by_the_defects": 63, "by_their_mass_alone": 3.4, "by_their_bonds_alone": 21, "in_the_pure_crystal": 5.8}, "6 THz": {"by_the_defects": 140, "by_their_mass_alone": 40, "by_their_bonds_alone": 130, "in_the_pure_crystal": 23}, "8 THz": {"by_the_defects": 220, "by_their_mass_alone": 86, "by_their_bonds_alone": 190, "in_the_pure_crystal": 35}, "12 THz": {"by_the_defects": 210, "by_their_mass_alone": 40, "by_their_bonds_alone": 210, "in_the_pure_crystal": 100}}}, "lowest_resonance": {"frequency_THz": 4.6}, "the_guest's_neighbours": [{"to": "2 C", "distance_Å": 2.13, "stretching_constant_eV_per_Å2": 7.7}, {"to": "1 Si", "distance_Å": 2.23, "stretching_constant_eV_per_Å2": 15.1}, {"to": "2 Si", "distance_Å": 2.34, "stretching_constant_eV_per_Å2": 11.1}, {"to": "2 C", "distance_Å": 2.41, "stretching_constant_eV_per_Å2": 2.0}, {"to": "2 Si", "distance_Å": 2.41, "stretching_constant_eV_per_Å2": 8.2}, {"to": "1 Si", "distance_Å": 3.3, "stretching_constant_eV_per_Å2": -1.2}], "C's_neighbours_in_the_pure_crystal": [{"to": "3 Si", "distance_Å": 1.88, "stretching_constant_eV_per_Å2": 10.4}, {"to": "1 Si", "distance_Å": 1.9, "stretching_constant_eV_per_Å2": 9.7}], "principal_stiffnesses_against_moving_that_atom_alone_eV_per_Å2": {"Ti": [19.6, 27.0, 30.3], "C in the pure crystal": [23.9, 24.5, 24.5]}}}, "agreement": "At 300 K, 1e20 of these defects per cm³ lower the mean conductivity by 65% in r²SCAN, 66% in HSE06 and 67% in PBEsol. So the methods agree closely on the added resistivity, whose largest value is 1.15 times the smallest. Beside that of the C that it replaces, the guest's mean stiffness is 5% higher in r²SCAN, 5% higher in HSE06 and 6% higher in PBEsol. In every method the change of the bonds alone scatters more than that of mass. The lowest resonance is at 5.0 THz in r²SCAN, 4.9 THz in HSE06 and 4.6 THz in PBEsol.", "structure": {"host": {"cell_in_Å": {"r²SCAN": {"a": 3.076, "c": 10.071}, "HSE06": {"a": 3.069, "c": 10.048}, "PBEsol": {"a": 3.079, "c": 10.08}}, "sites_in_r²SCAN": [["Si", "2a", 0.0, 0.0, 0.0], ["Si", "2b", 0.3333, 0.6667, 0.25], ["C", "2a", 0.0, 0.0, 0.1874], ["C", "2b", 0.3333, 0.6667, 0.4381]], "starting_structure": "a calculated one from the Alexandria database"}, "the_guest's_place_in_r²SCAN_as_fractions_of_the_cell": [0.595, 0.407, 0.369], "nearby_atoms_in_r²SCAN_in_Å_from_the_guest_with_x_along_a_and_y_in_the_plane_of_a_and_b": [["Ti", 0.0, 0.0, 0.0], ["C", 0.34, -1.99, 0.7], ["C", 1.89, 0.7, 0.7], ["Si", -1.45, 0.83, -1.47], ["Si", -1.32, -1.25, 1.46], ["Si", 0.43, 1.77, 1.47], ["C", 0.3, 1.58, -1.82], ["C", -1.22, -1.06, -1.82], ["Si", 1.94, 0.74, -1.29], ["Si", 0.33, -2.06, -1.28], ["Si", 1.94, -1.12, 1.38], ["C", 1.85, -1.07, -1.82], ["Si", -2.64, 1.52, 1.24]]}, "notes": {"on all the methods": ["These values are for this defect alone, spread at random, with no clusters or precipitates. The higher concentrations may be far more than the crystal can dissolve.", "A charged defect comes with free carriers or with other defects that balance its charge, and their own scattering is left out, as is any heat that carriers conduct. For a shallow dopant, the free carriers can scatter more than the dopant does.", "The charge's pull on the ions is included only within the supercell. In 16 tests in r²SCAN, carrying it on to 11 Å by Coulomb's law typically raised the added resistivity by about 10% (from −4 to +21%), so it's probably a little low here, unless other charges screen that pull. The rates at the lowest frequencies typically rose by half, and at most nearly threefold, while some others fell. In 56 more tests it moved the lowest resonance by over 10% in about a tenth, and at most by a factor of two.", "In r²SCAN the guest has moved 1.6 Å off the site of the C that it replaces, so it isn't a plain substitution, and is more like an interstitial beside a vacancy.", "Spin–orbit coupling is left out.", "In r²SCAN, the added resistivity at 1e20 per cm³ changes by 3.5% without the finest mesh of wavevectors, by relaxation times, and by 0.66% if the second neighbours' own force constants come from the strain alone.", "In the small supercell, one k-point leaves a force of up to 0.15 eV/Å in r²SCAN on the structure that was relaxed with several. So the defect feels its periodic images strongly there, and the other methods' differences from r²SCAN are less sure.", "The pure crystal's own force constants and scattering rates were calculated once beforehand, in 392 core-hours, which the runs below leave out.", "VASP prints its BRMIX warning once in a charged cell's first, rough run, since that starts from neutral atoms' density. That one is harmless."]}, "run_times": ["r²SCAN relaxation in VASP, 2 runs (72 to 256 atoms): 456 to 1,426 s each on 32 vCPUs (AMD EPYC).", "r²SCAN relaxation in VASP (72 atoms): 76 s on 16 vCPUs (AMD EPYC).", "r²SCAN force constants in VASP, 2 runs (72 atoms): 443 to 2,550 s each on 16 vCPUs (AMD EPYC).", "the change in the force constants, and the supercell's stability, 4 runs: 1 to 3 s each on 4 vCPUs (AMD EPYC).", "r²SCAN force constants in VASP, 7 runs (256 atoms): 1,531 to 3,659 s each on 32 vCPUs (AMD EPYC, Intel Xeon).", "the T-matrix, and the Boltzmann equation in phono3py, 3 runs: 288 to 346 s each on 16 vCPUs (AMD EPYC, Intel Xeon).", "the scattering's phase shifts, for any resonances, 3 runs: 65 to 84 s each on 16 vCPUs (AMD EPYC, Intel Xeon).", "HSE06 relaxation in VASP (72 atoms): 283 s on 16 vCPUs (AMD EPYC).", "HSE06 force constants in VASP, 2 runs (72 atoms): 1,050 to 2,474 s each on 16 vCPUs (AMD EPYC, Intel Xeon).", "PBEsol relaxation in VASP (72 atoms): 124 s on 16 vCPUs (AMD EPYC).", "PBEsol force constants in VASP (72 atoms): 714 s on 16 vCPUs (AMD EPYC)."]}